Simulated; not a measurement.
{"material": "amorphous Zn₄₁Sn₂₅W₂₀Ga₁₄ oxide", "family": "amorphous oxide semiconductors", "design": {"base": "Zn", "second": "Ga", "second_percent": 14, "third": "Sn", "third_percent": 25, "fourth": "W", "fourth_percent": 20}, "nominal_atomic_percent": {"Ga": 5.15, "O": 63.24, "Sn": 9.19, "W": 7.35, "Zn": 15.07}, "method": "The learned potential PET-MAD-S 1.6 cooled 6 melts of about 99 atoms (starting temperature 2900 to 4400 K) at 65 to 96 K/ps, with its pressure corrected to DFT's, to 45% of their starting temperature, and then to 300 K in a few ps. r²SCAN+rVV10 then relaxed each glass's atoms and volume at 0 K. Springs kept the hot anions from pairing. So fast a quench leaves more disorder than a real glass has, and the composition may really crystallise or unmix. VASP then calculated the cells in r²SCAN+rVV10 at one k-point, without spin. A cell counts as relaxed if no force is over 0.15 eV/Å. A learned potential proposes how the ions follow a strain or a field, and directions in which it slides are pinned. That can leave one cell's modulus a fifth too high. The moduli are Voigt's averages, an upper bound. Neighbours are counted within 1.32 times the cation's usual distance to its three nearest anions, and their means are over the cations. The mean bond length averages each kind of bond's median. The formation energy is from the elements' crystals and molecules, whose runs had their own cutoff and k-meshes, with no correction. The electrons' responses are plain r²SCAN's. ε∞ is from our DFT code, by perturbation theory on a 3×3×3 mesh, with the cells as VASP had relaxed them. The ions' part of κ is VASP's, with Born charges from a finite field at one k-point. The spectrum is VASP's, of independent electrons on a 3×3×3 mesh, with the empty bands raised by HSE06's shift. Tauc's line is fitted where α is 30,000 to 200,000 per cm, and no gap is given where it ends well below the cells' lowest transitions. The index is at 633 nm, from our DFT code's ε∞, with that spectrum's dispersion.", "check_against_measurements": {"summary": "Against measurements on dense films and bulk glasses of oxides and oxynitrides, this method's mean error, and its root-mean-square error in a change, were: density 1% low and 5% (45 cases); Young's modulus 18% low and 21% (29 cases); index 1% high and 3% (34 cases); dielectric constant κ 3% low and 37% (76 cases); Tauc gap 13% low and 23% (31 cases, and 1 with no value). Over amorphous materials of all sorts, they were 1% high and 2% for 50 bond lengths, and 1% high and 13% for 53 coordination numbers. No formation energy or thermal conductivity was compared. Those cases had ε∞ from VASP's finite field at one k-point, so the index and κ with our DFT code's ε∞ haven't been compared with measurements.", "properties": {"density": {"bar": "met", "least_change_taken_as_resolved": "12%"}, "Young's modulus": {"bar": "missed, with an error in a change of 21% (23% among films), against a bar of 11% and 64% for predicting no change", "least_change_taken_as_resolved": "26%"}, "refractive index": {"bar": "missed, with an error in a change of 4.1% among films, against a bar of 3.5% and 19% for predicting no change", "least_change_taken_as_resolved": "7%"}, "dielectric constant κ": {"bar": "missed, with an error in a change of 37% (45% among films), against a bar of 15% and 90% for predicting no change", "least_change_taken_as_resolved": "57%"}, "mean bond length": {"bar": "missed, with an error in a change of 2.7% among films, against a bar of 2% and 22% for predicting no change", "least_change_taken_as_resolved": "4%"}, "mean coordination number": {"bar": "missed, with an error in a change of 13% (15% among films), against a bar of 10% and 69% for predicting no change", "least_change_taken_as_resolved": "17%"}}}, "density_g_per_cm3": {"mean": 6.097, "standard_error": 0.056, "cells": 6}, "youngs_modulus_gpa": {"mean": 84.633, "standard_error": 4.038, "cells": 6}, "refractive_index": {"mean": 2.01, "standard_error": 0.018, "cells": 4}, "static_dielectric_constant": {"mean": 11.898, "standard_error": 0.606, "cells": 4}, "tauc_gap_ev": {"mean": 3.486, "standard_error": 0.13, "cells": 4}, "mean_coordination": {"mean": 4.927, "standard_error": 0.034, "cells": 6}, "mean_bond_length_angstrom": {"mean": 1.967, "standard_error": 0.004, "cells": 6}, "formation_energy_ev_per_atom": {"mean": -1.865, "standard_error": 0.006, "cells": 6}, "reuss_lower_bound_on_youngs_modulus_gpa": 75.34, "neighbours": {"Ga": {"O": {"number": 4.567, "median_distance_angstrom": 1.893}}, "O": {"Ga": {"number": 0.363, "median_distance_angstrom": 1.893}, "Sn": {"number": 0.825, "median_distance_angstrom": 2.05}, "W": {"number": 0.581, "median_distance_angstrom": 1.825}, "Zn": {"number": 1.093, "median_distance_angstrom": 2.005}}, "Sn": {"O": {"number": 5.655, "median_distance_angstrom": 2.05}}, "W": {"O": {"number": 4.977, "median_distance_angstrom": 1.825}}, "Zn": {"O": {"number": 4.578, "median_distance_angstrom": 2.005}}}, "spectrum": {"note": "Near and below the gap it includes the defect states that so fast a quench leaves.", "photon_energy_ev": [2.5, 3.0, 3.5, 4.0, 4.5, 5.0, 5.5, 6.0, 6.5], "epsilon_2": [0.0, 0.006, 0.078, 0.247, 0.728, 1.33, 2.052, 2.774, 3.276]}, "notes_on_the_results": {"remarks": ["HSE06's highest filled and lowest empty levels at Γ, which may be a defect's, lie 3.06, 3.53, 2.76, 3.24 eV apart in the cells. It puts the six levels on each side of the gap 1.16 eV further apart, on average, than r²SCAN does.", "Tauc's line is fitted to the cells' mean r²SCAN spectrum of independent electrons, raised by that much, where α is 30,000 to 200,000 cm⁻¹. α first reaches 10,000 cm⁻¹ at 3.75 eV and 100,000 cm⁻¹ at 4.75 eV.", "The cells' own indices are 1.974, 2.012, 2.057, 1.995, and those cells' mean density is 6.060 g/cm³."]}, "run_times": ["r²SCAN response to a field in our DFT code, 4 runs (98 to 100 atoms): 30 to 33 s each on one H100."]}